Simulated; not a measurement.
{"series": "S_ad in monolayer WS₂", "what_changes": "the biaxial strain", "about": "These values are gathered from the members' own records, and the series may have further members that aren't given here. A pair of members is compared in the methods that have both. The methods disagree on it if two put it in opposite orders, each by more than any stated margin, and it's otherwise too close to tell if one is within that margin. Signs are counted likewise. A percentage is null where the mean size is within the margin. Agreement between methods doesn't show that they're right.", "quantities": [{"quantity": "the neutral defect's formation energy, with every element from its own phase, in eV", "methods_and_checks": ["Plane-wave DFT, of single defects or pairs in free-standing monolayers, in cells of 72 to 252 sites at Γ, with no spin–orbit coupling. Each charge's lowest shape and spin was searched for, and charged cells are corrected to a lone defect. HSE06, r²SCAN+rVV10 and rev-vdW-DF2 are relaxed on their own lattices. The screened hybrid, whose exact exchange follows the sheet's screening, is a single point on HSE06's structure. X_Y is X on a site of Y, v a vacancy, ad an adatom and i an interstitial. The levels missed their lab check, by about 15% of the gap against 12 that were measured on substrates, and ordered those no better than chance. HSE06's type of doping was right in 24 of 26 cases. No formation energy was checked against a measurement."], "members": [{"member": "-2%", "HSE06": 1.33, "r²SCAN+rVV10": 1.22, "rev-vdW-DF2": 1.2}, {"member": "0%", "HSE06": 1.31, "r²SCAN+rVV10": 1.2, "rev-vdW-DF2": 1.19}, {"member": "+2%", "HSE06": 1.28, "r²SCAN+rVV10": 1.18, "rev-vdW-DF2": 1.16}, {"member": "+4%", "HSE06": 1.24, "r²SCAN+rVV10": 1.14, "rev-vdW-DF2": 1.13}], "agreement": {"margin": 0.1, "all methods": {"on_each_member's_sign": {"agree": 4, "disagree": 0}, "on_each_pair's_order": {"agree": 0, "disagree": 0, "too_close_to_tell": 6}}, "r²SCAN+rVV10 against HSE06": {"on_each_member's_sign": {"agree": 4, "disagree": 0}, "on_each_pair's_order": {"agree": 0, "disagree": 0, "too_close_to_tell": 6}, "mean_difference": -0.105, "mean_absolute_difference_as_percent_of_the_mean_size": 8.1, "mean_absolute_difference_in_changes_between_members_as_percent_of_their_mean_size": null}, "rev-vdW-DF2 against HSE06": {"on_each_member's_sign": {"agree": 4, "disagree": 0}, "on_each_pair's_order": {"agree": 0, "disagree": 0, "too_close_to_tell": 6}, "mean_difference": -0.12, "mean_absolute_difference_as_percent_of_the_mean_size": 9.3, "mean_absolute_difference_in_changes_between_members_as_percent_of_their_mean_size": null}}}, {"quantity": "the (0/-1) level, in eV above the middle of each method's own gap", "methods_and_checks": ["Plane-wave DFT, of single defects or pairs in free-standing monolayers, in cells of 72 to 252 sites at Γ, with no spin–orbit coupling. Each charge's lowest shape and spin was searched for, and charged cells are corrected to a lone defect. HSE06, r²SCAN+rVV10 and rev-vdW-DF2 are relaxed on their own lattices. The screened hybrid, whose exact exchange follows the sheet's screening, is a single point on HSE06's structure. X_Y is X on a site of Y, v a vacancy, ad an adatom and i an interstitial. The levels missed their lab check, by about 15% of the gap against 12 that were measured on substrates, and ordered those no better than chance. HSE06's type of doping was right in 24 of 26 cases. No formation energy was checked against a measurement."], "members": [{"member": "-2%", "note": "HSE06's gap is 2.55 eV.", "HSE06": 1.39, "screened hybrid": 1.34, "r²SCAN+rVV10": 1.27, "rev-vdW-DF2": 1.18}, {"member": "0%", "note": "HSE06's gap is 2.36 eV.", "HSE06": 1.57, "screened hybrid": 1.52, "r²SCAN+rVV10": 1.44, "rev-vdW-DF2": 1.29}, {"member": "+2%", "note": "No such level was found in or near the gap."}, {"member": "+4%", "note": "No such level was found in or near the gap."}], "agreement": {"margin": 0.1, "all methods": {"on_each_member's_sign": {"agree": 2, "disagree": 0}, "on_each_pair's_order": {"agree": 1, "disagree": 0}}, "screened hybrid against HSE06": {"on_each_member's_sign": {"agree": 2, "disagree": 0}, "on_each_pair's_order": {"agree": 1, "disagree": 0}, "mean_difference": -0.05, "mean_absolute_difference_as_percent_of_the_mean_size": 3.4, "mean_absolute_difference_in_changes_between_members_as_percent_of_their_mean_size": 0.0}, "r²SCAN+rVV10 against HSE06": {"on_each_member's_sign": {"agree": 2, "disagree": 0}, "on_each_pair's_order": {"agree": 1, "disagree": 0}, "mean_difference": -0.125, "mean_absolute_difference_as_percent_of_the_mean_size": 8.4, "mean_absolute_difference_in_changes_between_members_as_percent_of_their_mean_size": 5.6}, "rev-vdW-DF2 against HSE06": {"on_each_member's_sign": {"agree": 2, "disagree": 0}, "on_each_pair's_order": {"agree": 1, "disagree": 0}, "mean_difference": -0.245, "mean_absolute_difference_as_percent_of_the_mean_size": 16.6, "mean_absolute_difference_in_changes_between_members_as_percent_of_their_mean_size": 38.9}}}]}